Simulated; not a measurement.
{"material": "amorphous SiO₂/largely crystalline HfO₂ with an oxide layer of 50% Sc and 50% Y", "family": "dipole layers between amorphous silica and largely crystalline hafnia", "design": {"dopant": "Y", "codopant": "Sc", "share": 50}, "added_cations_1e14_per_cm2": {"Sc": 3.63, "Y": 3.63}, "method": "Learned potentials made this structure. NEP89 quenched the two films, and PET-MAD relaxed them, and then, with every mass set to 25 u, melted the middle of the stack at 5000 K, held it at 3200 K for 4.5 ps, cooled it to 1400 K in 9 ps and then to 100 K, and relaxed it. r²SCAN at 500 eV (PAW, Γ point, dipole correction) then relaxed it for up to 12 steps, towards 0.12 eV/Å. Atoms tagged 0 stayed where the potentials put them, and those tagged 2 moved as one body. The undoped stacks' and crystalline oxides' values were calculated beforehand in the DFT code, with the same PAW files. A threshold shift is the vacuum step of a blank, which is the same stack with a layer of HfO₂, less this stack's.", "check_against_measurements": "This method missed its check: for six elements, differences between mean shifts were 0.32 V off, where 0.25 was allowed and predicting no change gives 0.44. That supports a large change's direction, and not its size. The other quantities are unchecked. Measured with Sc alone, in other stacks: −0.05 V for a whole film of its oxide, with fixed charge taken out (Adachi et al., ECS Transactions 11(4), 157, 2007). Measured with Y alone, in other stacks: −0.14 V for 0.1 nm of its oxide, and −0.22 V for 0.7 nm (Zheng et al., IEEE Transactions on Electron Devices, 2022).", "limits": "There is no silicon channel, gate metal or fixed charge, and the layer was put at the interface by hand. The potentials have no explicit long-range electrostatics. PET-MAD's energies favour large dipoles more than r²SCAN's do, so it probably exaggerates differences between layers. The slab's free faces can set its gap. The melt's height is fixed by an assumed volume for each oxide, which the added thickness mostly repeats.", "note": "This is one small glass. Its step scatters from glass to glass by 0.6 to 1.2 V, depending on the layer, so only the mean of many is a prediction. A state's shares are as the DFT code divides it among the atoms, and another division would give other shares.", "zero_of_the_shifts": "The blank only adds HfO₂ to HfO₂, which should shift nothing, yet its vacuum step lies 0.26 ± 0.05 V from that of the stack with no layer, for an unknown cause. So the zero of these shifts is unsure by about that much, and those from the blank were mostly more negative than the measured ones.", "threshold_shift_of_all_cells_V": {"mean": -0.287, "standard_error": 0.081, "cells": 128, "mean_from_the_stack_with_no_layer": -0.023}, "r2SCAN": {"vacuum_step_hafnia_less_silica_eV": -1.611, "slab_gap_eV": 4.229, "highest_filled_state_shares": {"Si": 0.0, "O": 0.94, "Hf": 0.05, "Sc": 0.0, "Y": 0.0}, "lowest_empty_state_shares": {"Si": 0.0, "O": 0.39, "Hf": 0.61, "Sc": 0.0, "Y": 0.0}, "threshold_shift_V": -0.321, "largest_force_left_eV_per_angstrom": 0.864, "dopants": {"Sc": {"effective_coordination_number": 4.32, "oxygen_bond_angstrom": 2.043, "share_of_its_oxygens_on_Si": 0.62, "share_of_its_oxygens_on_Hf": 0.31}, "Y": {"effective_coordination_number": 5.02, "oxygen_bond_angstrom": 2.245, "share_of_its_oxygens_on_Si": 0.58, "share_of_its_oxygens_on_Hf": 0.47}}, "Si_O_Si_bridges": 40, "oxygens_on_one_Si": 16, "O_O_bonds": 0}, "structure_from_the_learned_potentials": {"cell_angstrom": [10.5, 10.5, 29.0], "elements": "Si O O O O Si Si O O O Si O Si O O Si Si O Si Si O O O O O O O Si O O Si O O O O O O O Si O Si Si O O Si O Si O O O O Si O O O O Si O O O Si O O Si O O Si O O Si Si Si O Hf Hf O O O O O O O O Hf O Hf O O O O O Hf O Hf O Hf O O O O O Hf Hf O O Hf Hf O O O O O Hf Hf O O O O Hf Hf O O O O Hf Hf O O O O Hf Hf O O Hf Hf O Hf Hf O O O Hf O O Sc O Sc Sc O Y Sc O O O O Y O O O Y Y O O", "tags": "00000101101101110010101010110010110000110110010101101101111000011010010022122212111111222121212112212111221211122211112212211211122222211221221111111111111111111111", "positions_angstrom": [[2.89, 8.423, 5.828], [7.888, 6.806, 6.176], [8.286, 2.009, 7.154], [9.665, 8.575, 5.68], [4.387, 8.602, 5.252], [7.226, 0.385, 14.369], [6.776, 9.222, 8.709], [4.27, 3.44, 9.748], [0.808, 4.041, 12.999], [8.072, 8.752, 7.845], [0.76, 7.553, 11.165], [9.917, 7.172, 10.179], [1.938, 3.24, 6.894], [6.748, 1.176, 13.046], [7.747, 8.904, 11.851], [8.976, 5.812, 9.99], [1.843, 8.073, 8.369], [3.144, 2.26, 6.415], [6.86, 6.013, 12.255], [1.388, 6.0, 6.369], [6.097, 1.842, 10.59], [4.971, 0.527, 5.662], [10.444, 8.427, 12.23], [1.742, 9.541, 5.47], [9.74, 4.695, 10.883], [8.966, 5.626, 8.364], [7.54, 5.957, 10.726], [9.981, 3.625, 12.082], [0.643, 9.047, 7.827], [0.4, 2.81, 6.59], [0.482, 1.307, 10.163], [2.182, 4.626, 6.132], [6.109, 8.238, 9.817], [8.971, 3.346, 13.304], [7.006, 9.18, 5.417], [5.868, 2.868, 6.107], [1.496, 6.551, 7.901], [10.315, 5.756, 6.072], [0.484, 8.779, 16.171], [7.569, 10.31, 9.59], [8.16, 8.385, 6.251], [5.554, 1.081, 11.933], [10.244, 2.254, 11.275], [10.125, 0.452, 6.2], [8.85, 5.644, 6.74], [2.063, 1.743, 10.219], [0.329, 9.528, 6.29], [1.825, 8.079, 10.002], [4.987, 1.571, 8.166], [4.293, 0.492, 16.915], [1.566, 7.517, 16.252], [9.874, 1.693, 7.172], [0.196, 10.339, 10.658], [1.315, 1.803, 16.241], [2.157, 7.042, 5.392], [5.773, 7.268, 12.192], [6.189, 8.644, 11.408], [2.386, 4.281, 11.051], [5.285, 9.972, 11.692], [5.635, 9.435, 7.582], [4.702, 1.822, 6.573], [6.578, 3.609, 8.468], [3.113, 8.473, 7.444], [2.049, 4.977, 12.462], [5.404, 7.339, 16.329], [1.97, 3.516, 8.479], [2.69, 3.216, 9.892], [10.328, 1.296, 8.656], [8.047, 4.34, 6.276], [5.557, 2.606, 9.283], [7.188, 3.207, 6.998], [5.518, 9.542, 5.969], [3.487, 2.133, 21.92], [10.487, 0.662, 23.313], [1.844, 7.399, 18.415], [6.983, 2.132, 21.925], [5.232, 4.62, 23.69], [5.238, 7.061, 23.741], [5.291, 8.604, 20.111], [5.239, 9.869, 23.686], [5.96, 3.751, 15.315], [6.522, 8.997, 17.869], [8.814, 9.147, 19.989], [3.676, 10.068, 19.623], [5.151, 3.46, 20.167], [0.143, 4.878, 19.62], [10.484, 4.66, 21.733], [10.481, 7.384, 21.928], [10.492, 9.912, 21.729], [7.742, 0.98, 18.52], [1.74, 9.867, 23.684], [5.262, 7.311, 18.412], [3.484, 4.661, 21.734], [3.51, 4.588, 19.502], [10.485, 2.135, 21.927], [6.722, 4.635, 19.608], [3.563, 8.619, 18.185], [3.485, 7.382, 21.93], [8.733, 4.62, 23.689], [6.439, 0.924, 15.697], [6.989, 7.38, 21.922], [5.511, 9.438, 16.128], [0.094, 10.06, 19.568], [10.316, 6.539, 18.512], [1.739, 1.808, 23.736], [3.488, 0.662, 23.311], [5.155, 2.439, 16.72], [8.731, 7.064, 23.748], [3.444, 6.105, 17.746], [6.711, 3.433, 17.974], [8.703, 3.852, 19.88], [3.491, 9.906, 21.73], [6.985, 5.914, 23.317], [8.733, 3.25, 22.215], [3.825, 2.484, 15.212], [9.491, 8.2, 15.893], [1.911, 5.93, 19.808], [0.102, 3.748, 17.99], [6.984, 0.664, 23.316], [8.735, 8.5, 22.213], [7.169, 6.36, 18.599], [1.733, 4.616, 23.689], [8.739, 9.873, 23.681], [5.046, 5.88, 19.795], [8.673, 2.612, 18.007], [1.734, 8.498, 22.213], [5.23, 0.684, 19.63], [3.51, 3.175, 17.959], [10.226, 1.354, 18.761], [5.233, 1.813, 23.743], [5.234, 3.252, 22.215], [5.238, 8.498, 22.214], [1.729, 7.059, 23.742], [6.986, 9.91, 21.732], [10.48, 5.912, 23.318], [6.912, 10.076, 19.554], [1.717, 3.443, 20.031], [1.736, 3.25, 22.213], [3.482, 5.912, 23.32], [8.494, 5.492, 16.115], [8.733, 1.813, 23.742], [6.986, 4.658, 21.734], [1.562, 2.287, 18.156], [2.054, 0.675, 19.287], [3.849, 9.023, 15.036], [9.1, 9.326, 10.401], [3.198, 5.101, 13.607], [8.674, 6.875, 17.333], [7.772, 4.433, 14.7], [8.746, 2.696, 16.019], [2.866, 0.518, 15.244], [4.688, 3.541, 13.713], [4.31, 1.877, 12.57], [8.83, 0.248, 14.292], [1.517, 6.448, 12.057], [6.782, 9.295, 14.501], [8.846, 8.368, 13.75], [0.886, 9.926, 15.131], [8.017, 6.314, 13.375], [1.672, 8.694, 20.075], [10.148, 1.874, 14.766], [3.525, 6.873, 15.439], [6.175, 4.661, 12.786], [0.525, 9.149, 17.784]]}, "structure_after_r2SCAN": {"cell_angstrom": [10.5, 10.5, 29.0], "elements": "Si O O O O Si Si O O O Si O Si O O Si Si O Si Si O O O O O O O Si O O Si O O O O O O O Si O Si Si O O Si O Si O O O O Si O O O O Si O O O Si O O Si O O Si O O Si Si Si O Hf Hf O O O O O O O O Hf O Hf O O O O O Hf O Hf O Hf O O O O O Hf Hf O O Hf Hf O O O O O Hf Hf O O O O Hf Hf O O O O Hf Hf O O O O Hf Hf O O Hf Hf O Hf Hf O O O Hf O O Sc O Sc Sc O Y Sc O O O O Y O O O Y Y O O", "tags": "00000101101101110010101010110010110000110110010101101101111000011010010022122212111111222121212112212111221211122211112212211211122222211221221111111111111111111111", "positions_angstrom": [[2.89, 8.423, 5.828], [7.888, 6.806, 6.176], [8.286, 2.009, 7.154], [9.665, 8.575, 5.68], [4.387, 8.602, 5.252], [7.515, 0.369, 14.097], [6.776, 9.222, 8.709], [4.259, 3.48, 9.683], [0.763, 4.177, 12.992], [8.072, 8.752, 7.845], [0.754, 7.582, 11.136], [9.909, 7.261, 10.122], [1.938, 3.24, 6.894], [6.922, 1.057, 12.762], [7.724, 8.722, 11.83], [8.981, 5.899, 9.935], [1.843, 8.073, 8.369], [3.144, 2.26, 6.415], [6.64, 5.83, 11.881], [1.388, 6.0, 6.369], [5.997, 1.774, 10.528], [4.971, 0.527, 5.662], [10.399, 8.298, 12.288], [1.742, 9.541, 5.47], [9.774, 4.787, 10.796], [8.966, 5.626, 8.364], [7.49, 6.038, 10.486], [10.017, 3.704, 11.96], [0.643, 9.047, 7.827], [0.4, 2.81, 6.59], [0.553, 1.273, 10.125], [2.182, 4.626, 6.132], [6.094, 8.203, 9.754], [8.935, 3.342, 13.063], [7.006, 9.18, 5.417], [5.868, 2.868, 6.107], [1.496, 6.551, 7.901], [10.315, 5.756, 6.072], [0.904, 9.032, 15.646], [7.55, 10.299, 9.624], [8.16, 8.385, 6.251], [5.589, 0.95, 11.856], [10.443, 2.343, 11.199], [10.125, 0.452, 6.2], [8.85, 5.644, 6.74], [2.164, 1.624, 10.112], [0.329, 9.528, 6.29], [1.824, 8.141, 9.994], [4.987, 1.571, 8.166], [4.515, 0.688, 16.563], [1.907, 7.699, 15.713], [9.874, 1.693, 7.172], [0.214, 10.341, 10.698], [1.644, 1.956, 15.763], [2.157, 7.042, 5.392], [5.654, 7.178, 12.09], [6.163, 8.543, 11.354], [2.372, 4.092, 11.109], [5.259, 9.862, 11.623], [5.635, 9.435, 7.582], [4.702, 1.822, 6.573], [6.578, 3.609, 8.468], [3.113, 8.473, 7.444], [2.073, 4.998, 12.408], [5.709, 7.452, 15.862], [1.97, 3.516, 8.479], [2.709, 3.152, 9.857], [10.328, 1.296, 8.656], [8.047, 4.34, 6.276], [5.54, 2.629, 9.262], [7.188, 3.207, 6.998], [5.518, 9.542, 5.969], [3.91, 2.294, 21.388], [10.91, 0.824, 22.781], [2.247, 7.57, 17.879], [7.406, 2.294, 21.392], [5.655, 4.782, 23.158], [5.661, 7.223, 23.208], [5.687, 8.743, 19.58], [5.662, 10.031, 23.154], [6.237, 3.893, 14.832], [7.038, 9.026, 17.372], [9.27, 9.232, 19.432], [4.096, 10.249, 19.047], [5.567, 3.603, 19.634], [0.555, 5.068, 19.11], [10.907, 4.822, 21.201], [10.904, 7.545, 21.395], [10.915, 10.073, 21.196], [8.191, 1.064, 18.014], [2.162, 10.028, 23.152], [5.675, 7.401, 17.922], [3.907, 4.823, 21.202], [3.886, 4.768, 19.014], [10.908, 2.297, 21.394], [7.123, 4.773, 19.111], [4.052, 8.796, 17.587], [3.908, 7.543, 21.398], [9.156, 4.782, 23.156], [6.707, 1.013, 15.383], [7.412, 7.541, 21.389], [5.669, 9.583, 15.843], [0.569, 10.229, 19.059], [10.733, 6.764, 18.034], [2.162, 1.97, 23.204], [3.911, 0.824, 22.779], [5.493, 2.581, 16.337], [9.154, 7.226, 23.216], [3.809, 6.255, 17.288], [7.166, 3.621, 17.436], [9.113, 3.974, 19.402], [3.914, 10.068, 21.197], [7.408, 6.075, 22.785], [9.156, 3.412, 21.683], [4.073, 2.715, 14.98], [9.846, 8.612, 15.568], [2.3, 6.122, 19.309], [0.51, 3.93, 17.504], [7.407, 0.826, 22.783], [9.158, 8.662, 21.68], [7.582, 6.481, 18.138], [2.156, 4.778, 23.156], [9.162, 10.034, 23.148], [5.456, 6.016, 19.321], [9.106, 2.722, 17.644], [2.157, 8.659, 21.68], [5.697, 0.803, 19.071], [3.899, 3.347, 17.534], [10.66, 1.517, 18.303], [5.656, 1.975, 23.211], [5.657, 3.414, 21.683], [5.661, 8.66, 21.682], [2.152, 7.22, 23.21], [7.409, 10.071, 21.2], [10.903, 6.074, 22.786], [7.35, 10.158, 19.042], [2.108, 3.628, 19.526], [2.159, 3.412, 21.681], [3.905, 6.073, 22.788], [8.808, 6.288, 15.433], [9.156, 1.974, 23.21], [7.409, 4.819, 21.201], [1.973, 2.457, 17.638], [2.462, 0.87, 18.849], [4.148, 9.218, 14.6], [9.064, 9.36, 10.485], [3.275, 5.161, 13.467], [9.048, 7.363, 17.044], [8.155, 4.489, 14.656], [9.202, 2.959, 15.677], [3.234, 0.743, 14.638], [4.802, 3.609, 13.385], [4.351, 1.648, 12.658], [9.092, 0.29, 14.019], [1.6, 6.439, 11.877], [7.044, 9.301, 14.32], [8.723, 7.877, 13.74], [1.303, 10.158, 14.586], [7.764, 5.926, 13.058], [2.144, 8.855, 19.538], [10.449, 1.851, 14.354], [3.863, 7.026, 14.908], [5.735, 4.539, 11.87], [1.063, 9.393, 17.265]]}, "run_times": ["melt and quench of 2 cells with the learned potential PET-MAD, 64 runs (164 atoms): 2,066 to 5,312 s each on 4 vCPUs (AMD EPYC, Intel Xeon).", "r²SCAN relaxation, 128 runs (164 atoms): 88 to 698 s each on 16 vCPUs (AMD EPYC, Intel Xeon).", "HSE06 single point, 4 runs (164 atoms): 453 to 908 s each on 16 vCPUs (AMD EPYC, Intel Xeon)."]}